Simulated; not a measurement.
{"material": "amorphous Ge₂₈Se₃₉S₃₃", "family": "selector and phase-change alloys", "design": {"base": "Ge", "second": "Se", "second_percent": 39, "third": "S", "third_percent": 33, "fourth": null, "fourth_percent": 0}, "nominal_atomic_percent": {"Ge": 28.0, "S": 33.0, "Se": 39.0}, "method": "One cell of this glass, which learned potentials quenched from the melt and DFT then relaxed. One cell's values scatter about the glass's. The melts were cooled under a load, which was chosen to bring six trial glasses near their measured densities. So fast a quench leaves more disorder than a real glass has, and the composition may really crystallise or unmix. VASP then calculated the cells in r²SCAN+rVV10 at one k-point, without spin. A cell counts as relaxed if no force is over 0.15 eV/Å. A learned potential proposes how the ions follow a strain or a field, and directions in which it slides are pinned. That can leave one cell's modulus a fifth too high. The moduli are Voigt's averages, an upper bound. Neighbours are counted within 0.4 Å of the sum of their covalent radii but not across four-membered rings, and their means are over the atoms. The mean bond length averages each kind of bond's median. The formation energy is from the elements' crystals and molecules, whose runs had their own cutoff and k-meshes, with no correction. The electrons' responses are plain r²SCAN's. The spectrum is of independent electrons on a finer mesh, with the empty bands raised by HSE06's shift. Tauc's line is fitted where α is 100,000 to 400,000 per cm. The index is at 1550 nm, from that spectrum alone. The index leaves out the defects' absorption, below the Tauc gap or under 0.25 eV in r²SCAN. A nearly gapless cell's index can be a fifth from the others'.", "check_against_measurements": {"summary": "Against measurements on chalcogenide films and glasses, this method's mean error, and its root-mean-square error in a change, were: density 3% low and 4% (32 cases, and 1 with no value); Young's modulus 14% low and 20% (32 cases); index 7% high and 11% (18 cases); dielectric constant κ 4% high and 24% (8 cases, and 2 with no value); Tauc gap 22% low and 29% (27 cases). Over amorphous materials of all sorts, they were 1% high and 2% for 50 bond lengths, and 1% high and 13% for 53 coordination numbers. Between like materials the Tauc gap did no better than predicting no change. There were too few cases to judge dielectric constant κ. No formation energy or thermal conductivity was compared.", "properties": {"density": {"bar": "met", "least_change_taken_as_resolved": "10%"}, "Young's modulus": {"bar": "missed, with an error in a change of 20%, against a bar of 13% and 44% for predicting no change", "least_change_taken_as_resolved": "22%"}, "refractive index": {"bar": "missed, with an error in a change of 11%, against a bar of 3.5% and 22% for predicting no change", "least_change_taken_as_resolved": "13%"}, "mean bond length": {"bar": "missed, with an error in a change of 2.7% among films, against a bar of 2% and 22% for predicting no change", "least_change_taken_as_resolved": "4%"}, "mean coordination number": {"bar": "missed, with an error in a change of 13% (15% among films), against a bar of 10% and 69% for predicting no change", "least_change_taken_as_resolved": "17%"}}, "failed": {"Tauc gap, between like materials": "an error in a change of 29%, against a bar of 9% and 24% for predicting no change"}}, "atoms_in_the_cell": {"Ge": 28, "S": 33, "Se": 39}, "density_g_per_cm3": 3.435, "youngs_modulus_gpa": 14.227, "mean_coordination": 2.56, "mean_bond_length_angstrom": 2.304, "formation_energy_ev_per_atom": -0.184, "bulk_modulus_gpa": 11.592, "shear_modulus_gpa": 5.491, "failures": [], "structure_from_the_learned_potential": {"cubic_cell_side_angstrom": 14.435, "positions_angstrom": {"Ge": [[12.075, 12.286, 1.806], [8.826, 1.875, 6.385], [12.909, 3.562, 0.068], [13.415, 10.83, 10.519], [5.951, 8.343, 5.561], [1.578, 8.356, 9.968], [11.474, 1.955, 8.664], [4.773, 7.427, 11.181], [8.135, 6.623, 10.175], [4.085, 3.312, 2.387], [13.234, 3.752, 11.08], [13.055, 5.504, 2.308], [3.274, 1.217, 7.705], [6.913, 14.188, 13.442], [4.44, 4.499, 14.153], [12.64, 13.254, 7.424], [6.411, 14.035, 7.788], [4.572, 14.395, 10.641], [12.924, 7.331, 10.753], [11.073, 14.327, 4.327], [14.269, 12.87, 4.439], [13.912, 11.384, 14.09], [13.452, 6.517, 4.996], [0.354, 5.667, 8.051], [6.973, 11.022, 6.364], [9.358, 4.674, 8.174], [3.434, 2.722, 5.241], [6.637, 10.595, 2.818]], "S": [[8.051, 9.132, 5.987], [7.67, 12.223, 8.113], [11.471, 3.995, 7.809], [8.177, 4.013, 6.418], [14.009, 3.517, 2.025], [0.027, 3.412, 12.893], [7.048, 0.659, 5.925], [0.297, 11.769, 12.037], [5.89, 4.208, 1.401], [1.72, 1.576, 6.147], [11.776, 5.497, 11.18], [0.52, 7.166, 11.537], [4.546, 2.972, 7.167], [3.303, 9.133, 11.059], [6.391, 0.852, 9.637], [0.075, 6.999, 3.098], [0.467, 9.502, 0.539], [0.114, 12.411, 6.628], [2.247, 9.719, 1.49], [5.365, 8.893, 3.402], [10.129, 1.896, 4.579], [9.485, 1.058, 8.365], [0.388, 9.993, 9.014], [8.903, 7.438, 12.123], [13.175, 0.971, 7.647], [3.623, 6.585, 14.198], [4.55, 1.564, 3.664], [9.279, 2.359, 0.218], [10.27, 13.425, 2.418], [9.457, 6.894, 8.374], [8.393, 9.61, 1.79], [7.702, 7.618, 1.952], [0.155, 4.866, 6.011]], "Se": [[13.313, 8.432, 6.411], [0.502, 3.752, 9.421], [4.471, 12.076, 10.148], [10.727, 12.8, 6.094], [2.299, 7.018, 8.15], [5.411, 11.297, 12.172], [5.388, 4.075, 12.014], [6.719, 13.889, 1.374], [11.619, 10.805, 14.43], [9.418, 6.562, 1.069], [12.718, 6.995, 8.22], [3.853, 5.259, 10.716], [4.668, 0.385, 12.941], [11.848, 12.27, 9.459], [4.845, 10.084, 6.833], [8.137, 4.245, 10.174], [11.477, 5.603, 4.078], [2.777, 2.988, 0.444], [1.892, 9.583, 3.708], [2.608, 1.132, 9.961], [13.006, 11.047, 3.582], [6.361, 8.036, 9.553], [7.537, 12.223, 12.231], [7.176, 12.307, 4.378], [11.742, 1.932, 11.008], [3.045, 11.463, 4.482], [13.896, 13.461, 0.785], [8.758, 5.628, 13.468], [11.372, 1.677, 0.313], [13.311, 0.542, 3.999], [8.344, 1.607, 12.796], [5.47, 6.225, 6.004], [11.787, 9.266, 11.373], [5.466, 7.558, 13.465], [5.364, 11.962, 1.272], [4.184, 13.501, 7.162], [2.908, 4.619, 3.97], [1.909, 13.179, 3.381], [12.299, 5.869, 0.12]]}}, "structure_relaxed_by_dft": {"cubic_cell_side_angstrom": 14.396, "positions_angstrom": {"Ge": [[12.003, 12.2, 1.76], [8.772, 1.869, 6.348], [12.876, 3.475, 0.049], [13.387, 10.76, 10.45], [5.969, 8.29, 5.465], [1.638, 8.295, 9.911], [11.44, 1.918, 8.608], [4.81, 7.418, 11.209], [8.148, 6.571, 10.132], [4.114, 3.349, 2.437], [13.219, 3.71, 11.028], [13.037, 5.47, 2.27], [3.211, 1.219, 7.728], [6.844, 14.256, 13.521], [4.593, 4.566, 14.189], [12.551, 13.152, 7.339], [6.358, 13.998, 7.795], [4.542, 14.335, 10.646], [12.914, 7.282, 10.71], [10.964, 14.25, 4.247], [14.199, 12.801, 4.38], [13.913, 11.305, 14.042], [13.482, 6.513, 4.957], [0.4, 5.595, 8.001], [6.923, 10.983, 6.33], [9.367, 4.659, 8.102], [3.355, 2.759, 5.279], [6.51, 10.69, 2.755]], "S": [[8.056, 9.138, 5.887], [7.632, 12.183, 8.087], [11.468, 3.931, 7.687], [8.156, 4.022, 6.356], [13.958, 3.451, 2.014], [0.052, 3.333, 12.839], [6.94, 0.711, 5.944], [0.309, 11.702, 11.966], [5.979, 4.22, 1.527], [1.65, 1.577, 6.168], [11.748, 5.447, 11.097], [0.555, 7.081, 11.465], [4.437, 3.029, 7.236], [3.328, 9.117, 11.022], [6.332, 0.881, 9.633], [0.111, 6.979, 3.035], [0.609, 9.447, 0.506], [0.07, 12.298, 6.569], [2.324, 9.651, 1.556], [5.301, 8.944, 3.341], [10.005, 1.854, 4.484], [9.443, 1.026, 8.322], [0.416, 9.915, 8.949], [8.889, 7.433, 12.081], [13.151, 0.888, 7.64], [3.758, 6.65, 14.271], [4.496, 1.585, 3.728], [9.252, 2.354, 0.387], [10.18, 13.347, 2.324], [9.451, 6.878, 8.304], [8.145, 9.76, 1.478], [7.717, 7.747, 1.97], [0.168, 4.799, 5.956]], "Se": [[13.401, 8.397, 6.43], [0.561, 3.705, 9.407], [4.557, 12.024, 10.144], [10.602, 12.747, 6.032], [2.356, 6.948, 8.09], [5.45, 11.318, 12.213], [5.551, 4.142, 12.052], [6.591, 14.056, 1.485], [11.609, 10.691, 14.353], [9.435, 6.725, 1.092], [12.727, 6.901, 8.168], [3.879, 5.241, 10.832], [4.606, 0.437, 12.936], [11.748, 12.066, 9.312], [4.828, 9.979, 6.825], [8.221, 4.189, 10.128], [11.471, 5.64, 4.061], [2.853, 3.098, 0.446], [1.862, 9.509, 3.755], [2.526, 1.047, 9.975], [12.919, 10.973, 3.55], [6.339, 7.922, 9.483], [7.565, 12.294, 12.365], [7.118, 12.322, 4.383], [11.698, 1.913, 10.958], [2.94, 11.418, 4.634], [13.834, 13.398, 0.765], [8.725, 5.685, 13.494], [11.322, 1.608, 0.253], [13.208, 0.506, 3.969], [8.188, 1.8, 12.926], [5.672, 6.133, 5.823], [11.756, 9.196, 11.322], [5.543, 7.668, 13.473], [5.169, 12.165, 1.38], [4.13, 13.464, 7.163], [2.815, 4.621, 3.965], [1.899, 13.103, 3.378], [12.234, 5.773, 0.081]]}}, "run_times": ["melt and quench on a learned NEP in LAMMPS, and an anneal on PET-MAD-S 1.6, 6 runs (100 atoms): 745 to 1,167 s each on 4 vCPUs (AMD EPYC, Intel Xeon).", "r²SCAN+rVV10 relaxation in VASP, 6 runs (100 atoms): 338 to 1,662 s each on 16 vCPUs (AMD EPYC, Intel Xeon).", "r²SCAN response to a field in VASP, 4 runs (100 atoms): 1,406 to 2,686 s each on 16 vCPUs (AMD EPYC).", "r²SCAN+rVV10 force constants in VASP, 4 runs (100 atoms): 485 to 995 s each on 16 vCPUs (AMD EPYC).", "r²SCAN+rVV10 elastic constants in VASP, 5 runs (100 atoms): 706 to 1,433 s each on 16 vCPUs (AMD EPYC, Intel Xeon).", "HSE06 levels in VASP, 4 runs (100 atoms): 154 to 248 s each on 16 vCPUs (AMD EPYC, Intel Xeon).", "r²SCAN optical spectrum in VASP, 4 runs (100 atoms): 420 to 1,637 s each on 16 vCPUs (AMD EPYC, Intel Xeon).", "r²SCAN+rVV10 elastic constants in VASP, with no result: 1,865 s on 16 vCPUs (Intel Xeon)."]}